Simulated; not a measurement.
{"material": "amorphous Si₆₆Zr₁₉Mg₁₅ oxynitride with 35% N", "nominal_atomic_percent": {"Mg": 5.83, "N": 21.4, "O": 39.75, "Si": 25.64, "Zr": 7.38}, "how_its_cells_were_made": "The learned potential PET-MAD-S 1.6 cooled 6 melts of about 103 atoms (starting temperature 3700 to 4200 K) at 82 to 92 K/ps, with its pressure corrected to DFT's, to 45% of their starting temperature, and then to 300 K in a few ps. VASP, in r²SCAN+rVV10 without spin, then relaxed each glass's atoms and volume at 0 K. Springs kept the hot anions from pairing. So fast a quench leaves more disorder than a real glass has, and the composition may really crystallise or unmix.", "cell": "Number 1 of 6. One cell's values scatter about the glass's.", "atoms_in_the_cell": {"Mg": 6, "N": 22, "O": 41, "Si": 26, "Zr": 8}, "structure": {"method": "A learned potential's quench, last relaxed in r²SCAN+rVV10 by our DFT code.", "cubic_cell_side_angstrom": 10.723, "positions_angstrom": {"Mg": [[8.38, 8.59, 9.55], [10.68, 5.54, 8.59], [1.81, 1.12, 0.99], [0.06, 9.71, 1.67], [5.55, 0.84, 4.56], [9.59, 5.01, 3.44]], "N": [[7.32, 8.16, 0.75], [1.53, 1.54, 5.39], [1.37, 0.1, 2.86], [0.03, 1.92, 0.13], [9.15, 9.28, 2.75], [6.35, 4.55, 1.82], [0.07, 9.77, 5.17], [3.28, 5.6, 2.38], [1.64, 0.06, 8.09], [9.25, 7.44, 4.87], [1.33, 7.88, 9.0], [2.9, 8.37, 3.47], [6.05, 1.98, 3.04], [5.37, 4.47, 4.31], [4.36, 3.73, 10.45], [9.7, 1.72, 7.16], [0.44, 4.98, 0.31], [10.38, 3.49, 2.5], [9.53, 9.69, 8.26], [8.9, 4.49, 8.12], [8.44, 1.67, 1.61], [1.5, 9.92, 0.13]], "O": [[2.52, 8.08, 6.38], [9.18, 6.37, 9.98], [2.44, 5.47, 9.28], [0.95, 4.08, 7.58], [5.19, 1.78, 8.43], [6.99, 4.61, 10.08], [5.55, 10.08, 5.66], [3.24, 1.12, 10.15], [6.77, 7.2, 3.97], [6.22, 2.15, 0.33], [9.16, 10.19, 0.38], [3.71, 9.34, 9.4], [6.4, 9.07, 9.16], [2.92, 2.92, 8.36], [10.68, 6.89, 7.1], [7.38, 0.13, 7.36], [3.24, 5.45, 7.04], [9.95, 4.91, 5.36], [6.91, 2.46, 6.25], [6.66, 10.47, 1.43], [7.27, 6.72, 8.59], [4.33, 2.06, 5.88], [3.89, 10.02, 1.66], [8.42, 1.24, 9.48], [8.1, 3.5, 3.78], [5.35, 4.1, 7.41], [4.97, 7.56, 1.74], [3.61, 6.18, 4.8], [9.85, 1.35, 4.02], [7.31, 5.68, 5.98], [2.59, 7.37, 0.72], [1.07, 6.66, 4.66], [7.27, 8.23, 6.51], [9.01, 6.09, 1.91], [3.64, 0.61, 3.96], [5.06, 7.36, 7.24], [0.07, 7.72, 0.77], [8.07, 10.02, 4.96], [2.96, 3.4, 4.06], [2.02, 3.12, 1.17], [4.85, 7.15, 9.71]], "Si": [[2.47, 10.43, 9.52], [10.06, 6.22, 0.67], [9.26, 1.18, 0.14], [3.05, 1.94, 4.82], [7.65, 7.14, 5.35], [2.45, 4.45, 8.0], [5.49, 2.54, 7.01], [8.09, 9.49, 1.51], [0.54, 0.51, 4.37], [6.42, 3.6, 3.28], [9.23, 2.41, 2.95], [3.41, 7.3, 2.19], [2.94, 10.12, 3.0], [1.39, 8.26, 10.62], [9.37, 9.17, 4.41], [5.95, 7.64, 8.57], [3.78, 4.8, 3.79], [4.07, 2.37, 9.45], [7.01, 9.83, 6.17], [8.81, 0.5, 8.04], [0.34, 3.37, 1.0], [10.45, 6.46, 5.59], [5.97, 3.79, 0.33], [8.01, 5.4, 9.16], [6.76, 1.4, 1.66], [2.48, 7.44, 4.9]], "Zr": [[8.71, 3.49, 6.46], [3.14, 7.33, 8.3], [6.9, 6.63, 2.07], [5.25, 5.56, 6.13], [5.22, 9.04, 0.28], [2.72, 4.86, 0.53], [0.45, 9.12, 7.35], [0.97, 1.86, 7.38]]}}, "density": {"method": "The volume that VASP's r²SCAN+rVV10 gave after the learned potential's quench.", "known_error": "It was 4% from the measured density (root mean square) in 45 oxide glasses and dense films.", "g_per_cm3": 3.46}, "thermal_conductivity": {"method": "Calculated by the harmonic theory of Allen and Feldman, in r²SCAN+rVV10 without spin, by our plane-wave PAW DFT code. That relaxed the cell's atoms again at its volume, to 0.003 eV/Å, and found its force constants by perturbation theory, at 500 eV and Γ. They were interpolated to 4×4×4 wavevectors, with the long-ranged forces of the Born charges. A mode's diffusivity sums its couplings to the others by the heat flux, and we gave that sum's delta function a Gaussian's standard deviation of 1.4 meV, which is four spacings of the lower half of the modes. The modes have Bose–Einstein statistics, and the structure is frozen at every temperature. Anharmonicity, the long free paths of sound waves, any electrons' heat and a film's interfaces are left out.", "known_error": "It usually reads low, and it failed its check on films. For about 55 bulk oxide glasses at room temperature, it gave a median 0.8 of the measured value, and 0.65 to 1.1 for eight in ten. About a quarter of those were measured as diffusivities, which we multiplied by our own heat capacities. For 19 oxide and nitride films the median was 0.8 too, but that range was 0.5 to 1.6, and it predicted the changes between one laboratory's films no better than assuming none. In–Zn and In–Ga–Zn oxides read 0.45 to 0.75, and no oxide of Hf or Zr could be checked. Other temperatures are nearly unchecked, and the cold values can be much lower still, as Si₃N₄'s was at 100 K.", "at_300_k_w_per_m_k": 0.943, "along_x_y_and_z_at_300_k_w_per_m_k": [0.947, 0.99, 0.892], "by_temperature_w_per_m_k": {"100 K": 0.426, "150 K": 0.621, "200 K": 0.762, "250 K": 0.866, "300 K": 0.943, "400 K": 1.05, "500 K": 1.11, "600 K": 1.15}}, "dielectric_response": {"method": "Perturbation theory in r²SCAN+rVV10 by our DFT code, on a shifted 2×2×2 mesh, with the ions' part from the harmonic modes at Γ. One soft mode can dominate that part in a cell.", "known_error": "These weren't themselves checked against measurements. In 356 oxide cells both constants were a median 2% above those of a method in VASP, whose static constant erred by about 25% against measured oxides. That one was 1.6 to 1.8 times too high for five of nine films with much La or Zr, and only 0.4 to 0.6 of the four highest measured constants, those of Nb₂O₅, SrTa₂O₆, LaLuO₃ and a bismuth borate.", "electronic_dielectric_constant": 3.57, "static_dielectric_constant": 10.0, "mean_born_charges_e": {"Mg": 2.14, "N": -2.42, "O": -2.02, "Si": 3.34, "Zr": 4.52}}, "run_times": ["r²SCAN+rVV10 relaxation, perturbation theory with a field and Allen–Feldman sums in our DFT code (103 atoms): 414 s on 16 vCPUs (AMD EPYC)."]}